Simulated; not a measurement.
{"material": "amorphous SiO₂/largely crystalline HfO₂ with an oxide layer of 75% Y and 25% Ga", "family": "dipole layers between amorphous silica and largely crystalline hafnia", "design": {"dopant": "Ga", "codopant": "Y", "share": 75}, "added_cations_1e14_per_cm2": {"Ga": 1.81, "Y": 5.44}, "method": "Learned potentials made this structure. NEP89 quenched the two films, and PET-MAD relaxed them, and then, with every mass set to 25 u, melted the middle of the stack at 5000 K, held it at 3200 K for 4.5 ps, cooled it to 1400 K in 9 ps and then to 100 K, and relaxed it. r²SCAN at 500 eV (PAW, Γ point, dipole correction) then relaxed it for up to 12 steps, towards 0.12 eV/Å. Atoms tagged 0 stayed where the potentials put them, and those tagged 2 moved as one body. The undoped stacks' and crystalline oxides' values were calculated beforehand in the DFT code, with the same PAW files. A threshold shift is the vacuum step of a blank, which is the same stack with a layer of HfO₂, less this stack's.", "check_against_measurements": "This method missed its check: for six elements, differences between mean shifts were 0.32 V off, where 0.25 was allowed and predicting no change gives 0.44. That supports a large change's direction, and not its size. The other quantities are unchecked. No measured shift was compared for Ga. Measured with Y alone, in other stacks: −0.14 V for 0.1 nm of its oxide, and −0.22 V for 0.7 nm (Zheng et al., IEEE Transactions on Electron Devices, 2022).", "limits": "There is no silicon channel, gate metal or fixed charge, and the layer was put at the interface by hand. The potentials have no explicit long-range electrostatics. PET-MAD's energies favour large dipoles more than r²SCAN's do, so it probably exaggerates differences between layers. The slab's free faces can set its gap. The melt's height is fixed by an assumed volume for each oxide, which the added thickness mostly repeats.", "note": "This is one small glass. Its step scatters from glass to glass by 0.6 to 1.2 V, depending on the layer, so only the mean of many is a prediction. A state's shares are as the DFT code divides it among the atoms, and another division would give other shares.", "zero_of_the_shifts": "The blank only adds HfO₂ to HfO₂, which should shift nothing, yet its vacuum step lies 0.26 ± 0.05 V from that of the stack with no layer, for an unknown cause. So the zero of these shifts is unsure by about that much, and those from the blank were mostly more negative than the measured ones. This layer's mean shift is negative from the blank and positive from the stack with no layer, so the calculation doesn't show which way it moves a threshold.", "threshold_shift_of_all_cells_V": {"mean": -0.229, "standard_error": 0.067, "cells": 128, "mean_from_the_stack_with_no_layer": 0.036}, "r2SCAN": {"vacuum_step_hafnia_less_silica_eV": -1.49, "slab_gap_eV": 3.928, "highest_filled_state_shares": {"O": 0.95, "Si": 0.02, "Hf": 0.0, "Y": 0.03, "Ga": 0.0}, "lowest_empty_state_shares": {"O": 0.47, "Si": 0.0, "Hf": 0.47, "Y": 0.03, "Ga": 0.03}, "threshold_shift_V": -0.187, "largest_force_left_eV_per_angstrom": 0.105, "dopants": {"Ga": {"effective_coordination_number": 4.13, "oxygen_bond_angstrom": 1.868, "share_of_its_oxygens_on_Si": 0.11, "share_of_its_oxygens_on_Hf": 0.78}, "Y": {"effective_coordination_number": 4.79, "oxygen_bond_angstrom": 2.26, "share_of_its_oxygens_on_Si": 0.56, "share_of_its_oxygens_on_Hf": 0.52}}, "Si_O_Si_bridges": 41, "oxygens_on_one_Si": 14, "O_O_bonds": 0}, "structure_from_the_learned_potentials": {"cell_angstrom": [10.5, 10.5, 29.0], "elements": "O O O O Si O O Si Si Si O O Si O O O O Si Si O O O O O Si Si O Si O O O O O Si Si Si O Si Si Si Si O O O O O O Si O O O O O O O O O O Si Si Si O O Si O O Si O O O Si O O O Hf O O Hf O O O Hf O O Hf O Hf Hf O O O O Hf Hf Hf O O O Hf Hf O O O O O O O Hf Hf Hf Hf O O Hf Hf O O O O Hf O O Hf Hf O Hf O Hf O O O Hf O O O O O O Hf O O O O O Y Y O O Y Ga Y Y O O Ga O O Y O O O O O O", "tags": "01001011111001110110111010011010100000000111001001101010000100000110111021211212122221222112111221122222221111111222111112112112121212122222121111111111111111111111", "positions_angstrom": [[6.782, 2.084, 7.401], [0.755, 9.349, 14.399], [2.41, 1.189, 8.199], [6.141, 0.869, 5.162], [2.2, 4.452, 12.843], [6.708, 7.78, 6.43], [2.634, 7.443, 11.669], [8.993, 0.952, 11.763], [9.956, 5.283, 9.634], [10.05, 10.424, 14.209], [1.007, 1.388, 10.346], [4.824, 8.987, 5.282], [7.979, 6.825, 6.848], [5.252, 2.227, 11.975], [4.462, 6.029, 10.035], [0.139, 3.999, 10.292], [10.348, 5.186, 8.083], [2.254, 0.571, 9.663], [8.559, 7.182, 9.775], [9.706, 1.882, 7.804], [3.556, 0.919, 10.524], [5.395, 0.027, 13.654], [7.803, 8.214, 10.687], [5.014, 4.557, 7.598], [6.096, 1.424, 13.105], [10.426, 5.354, 6.468], [1.465, 5.712, 6.016], [0.588, 2.732, 11.172], [2.009, 9.49, 9.331], [2.702, 5.34, 8.294], [8.331, 5.516, 9.831], [10.083, 3.88, 5.911], [3.845, 1.858, 15.38], [9.359, 0.531, 8.638], [7.016, 2.098, 5.788], [4.957, 0.007, 5.89], [5.346, 5.989, 5.34], [6.513, 0.741, 8.258], [1.21, 9.049, 7.922], [5.143, 7.518, 5.95], [9.977, 2.309, 6.257], [10.209, 6.855, 10.247], [9.871, 10.339, 12.553], [1.9, 3.066, 12.023], [9.336, 6.486, 5.972], [7.905, 10.429, 8.277], [5.966, 1.282, 9.681], [2.366, 6.455, 7.167], [0.948, 1.643, 5.922], [7.472, 0.823, 12.332], [6.552, 2.393, 14.309], [7.331, 5.355, 7.037], [7.186, 7.594, 17.713], [8.602, 1.874, 5.448], [4.215, 3.426, 9.732], [1.222, 7.476, 7.712], [6.362, 3.542, 5.388], [3.753, 7.246, 6.813], [2.174, 0.802, 6.602], [3.984, 6.554, 11.574], [5.979, 4.816, 6.318], [10.334, 9.829, 8.197], [5.356, 10.391, 7.487], [4.13, 4.898, 8.915], [1.809, 9.721, 6.574], [3.58, 5.135, 12.36], [4.731, 2.048, 10.438], [3.577, 0.885, 5.782], [9.078, 0.788, 10.197], [5.262, 7.306, 12.23], [8.306, 6.791, 14.59], [8.545, 7.534, 8.168], [7.731, 5.51, 22.012], [9.435, 6.701, 20.079], [2.479, 6.629, 22.309], [5.071, 5.57, 15.869], [2.272, 3.965, 14.402], [9.481, 1.378, 22.31], [9.745, 1.537, 20.114], [7.729, 8.036, 21.82], [0.924, 1.694, 18.001], [4.229, 4.046, 23.409], [4.221, 2.789, 21.826], [5.98, 8.002, 23.772], [2.479, 1.38, 22.31], [4.061, 9.927, 18.86], [5.982, 6.628, 22.304], [4.229, 9.295, 23.407], [2.482, 5.195, 23.838], [6.264, 9.303, 19.792], [10.334, 4.167, 15.823], [0.726, 8.036, 21.822], [5.971, 0.38, 18.571], [1.45, 8.532, 16.183], [2.957, 5.548, 18.424], [5.983, 5.194, 23.832], [0.728, 2.786, 21.827], [5.849, 1.633, 20.148], [4.33, 10.432, 15.459], [5.981, 1.378, 22.308], [9.48, 2.751, 23.78], [2.477, 8.002, 23.778], [5.98, 10.442, 23.835], [2.481, 10.444, 23.836], [4.229, 0.263, 22.016], [7.729, 2.786, 21.824], [7.585, 3.552, 16.662], [0.709, 2.982, 19.679], [7.688, 7.811, 19.717], [4.241, 2.872, 19.675], [4.468, 8.176, 19.78], [2.265, 4.496, 16.918], [7.955, 0.18, 17.842], [0.73, 9.291, 23.407], [7.73, 9.29, 23.405], [9.481, 10.441, 23.837], [4.234, 7.179, 18.049], [1.197, 9.727, 19.155], [5.96, 6.8, 20.207], [9.878, 0.24, 18.609], [5.877, 9.852, 16.577], [7.731, 0.261, 22.018], [5.296, 7.377, 16.308], [8.157, 9.058, 16.445], [9.479, 7.999, 23.775], [0.612, 7.868, 19.642], [2.544, 7.029, 20.113], [7.732, 4.044, 23.405], [4.661, 4.424, 18.479], [9.479, 5.193, 23.834], [2.448, 4.15, 19.784], [0.731, 4.043, 23.411], [2.605, 1.589, 20.014], [5.979, 2.754, 23.776], [10.149, 9.455, 16.901], [0.731, 0.26, 22.017], [0.732, 5.508, 22.018], [2.479, 2.753, 23.782], [9.482, 6.627, 22.305], [4.221, 8.038, 21.822], [1.366, 6.935, 14.959], [4.229, 5.512, 22.017], [2.43, 10.456, 16.589], [9.309, 9.098, 19.584], [5.372, 3.472, 16.274], [8.959, 5.106, 17.269], [4.654, 1.837, 17.906], [0.871, 5.36, 12.77], [1.701, 2.292, 15.888], [1.335, 5.207, 15.442], [6.878, 8.573, 12.597], [0.724, 7.45, 12.626], [10.131, 4.29, 18.827], [9.132, 7.166, 15.968], [2.495, 0.385, 18.507], [8.556, 10.018, 14.741], [9.723, 2.392, 12.092], [8.628, 3.166, 14.72], [1.276, 7.19, 17.808], [8.846, 7.47, 13.232], [10.39, 1.42, 14.769], [6.926, 7.768, 14.937], [3.692, 8.451, 15.561], [8.065, 5.229, 14.527]]}, "structure_after_r2SCAN": {"cell_angstrom": [10.5, 10.5, 29.0], "elements": "O O O O Si O O Si Si Si O O Si O O O O Si Si O O O O O Si Si O Si O O O O O Si Si Si O Si Si Si Si O O O O O O Si O O O O O O O O O O Si Si Si O O Si O O Si O O O Si O O O Hf O O Hf O O O Hf O O Hf O Hf Hf O O O O Hf Hf Hf O O O Hf Hf O O O O O O O Hf Hf Hf Hf O O Hf Hf O O O O Hf O O Hf Hf O Hf O Hf O O O Hf O O O O O O Hf O O O O O Y Y O O Y Ga Y Y O O Ga O O Y O O O O O O", "tags": "01001011111001110110111010011010100000000111001001101010000100000110111021211212122221222112111221122222221111111222111112112112121212122222121111111111111111111111", "positions_angstrom": [[6.782, 2.084, 7.401], [1.076, 9.129, 14.189], [2.41, 1.189, 8.199], [6.141, 0.869, 5.162], [2.407, 4.403, 12.684], [6.708, 7.78, 6.43], [2.87, 7.449, 11.567], [9.175, 0.873, 11.743], [9.97, 5.248, 9.633], [10.362, 10.206, 14.066], [1.047, 1.324, 10.34], [4.824, 8.987, 5.282], [7.979, 6.825, 6.848], [5.363, 2.099, 11.997], [4.588, 6.046, 9.955], [0.098, 3.923, 10.263], [10.348, 5.186, 8.083], [2.305, 0.542, 9.652], [8.643, 7.195, 9.763], [9.706, 1.882, 7.804], [3.609, 0.891, 10.512], [5.683, -0.115, 13.672], [7.952, 8.301, 10.637], [5.014, 4.557, 7.598], [6.291, 1.294, 13.064], [10.426, 5.354, 6.468], [1.465, 5.712, 6.016], [0.682, 2.701, 11.124], [2.039, 9.467, 9.315], [2.702, 5.34, 8.294], [8.364, 5.543, 9.858], [10.083, 3.88, 5.911], [4.175, 1.725, 15.172], [9.359, 0.531, 8.638], [7.016, 2.098, 5.788], [4.957, 0.007, 5.89], [5.346, 5.989, 5.34], [6.513, 0.741, 8.258], [1.21, 9.049, 7.922], [5.143, 7.518, 5.95], [9.977, 2.309, 6.257], [10.296, 6.824, 10.194], [10.11, 10.236, 12.418], [2.08, 3.065, 11.8], [9.336, 6.486, 5.972], [7.905, 10.429, 8.277], [5.999, 1.288, 9.679], [2.366, 6.455, 7.167], [0.948, 1.643, 5.922], [7.663, 0.692, 12.304], [6.852, 2.24, 14.24], [7.331, 5.355, 7.037], [8.103, 7.079, 17.601], [8.602, 1.874, 5.448], [4.249, 3.424, 9.764], [1.222, 7.476, 7.712], [6.362, 3.542, 5.388], [3.753, 7.246, 6.813], [2.174, 0.802, 6.602], [4.198, 6.541, 11.512], [5.979, 4.816, 6.318], [10.334, 9.829, 8.197], [5.356, 10.391, 7.487], [4.13, 4.898, 8.915], [1.809, 9.721, 6.574], [3.791, 5.107, 12.26], [4.776, 2.034, 10.458], [3.577, 0.885, 5.782], [9.122, 0.853, 10.176], [5.48, 7.253, 12.198], [8.664, 6.468, 14.239], [8.545, 7.534, 8.168], [8.385, 5.134, 21.778], [10.103, 6.357, 19.861], [3.133, 6.254, 22.075], [5.162, 5.324, 15.478], [2.474, 3.795, 14.192], [10.135, 1.002, 22.076], [10.339, 1.18, 19.92], [8.383, 7.661, 21.586], [1.401, 1.416, 17.802], [4.883, 3.67, 23.175], [4.875, 2.413, 21.592], [6.633, 7.626, 23.538], [3.133, 1.005, 22.076], [4.616, 9.502, 18.645], [6.635, 6.252, 22.07], [4.882, 8.919, 23.173], [3.136, 4.82, 23.604], [6.861, 8.903, 19.556], [10.636, 4.018, 15.68], [1.38, 7.66, 21.588], [6.566, -0.039, 18.356], [1.895, 8.287, 15.937], [3.483, 5.203, 18.166], [6.636, 4.818, 23.598], [1.381, 2.411, 21.594], [6.432, 1.293, 19.862], [4.776, 10.371, 15.573], [6.634, 1.003, 22.074], [10.134, 2.375, 23.546], [3.131, 7.627, 23.544], [6.633, 10.067, 23.601], [3.134, 10.069, 23.602], [4.883, -0.112, 21.782], [8.383, 2.41, 21.59], [7.937, 3.539, 16.446], [1.236, 2.676, 19.443], [8.369, 7.488, 19.537], [4.815, 2.481, 19.416], [5.106, 7.744, 19.529], [2.615, 4.179, 16.744], [8.504, -0.194, 17.66], [1.383, 8.916, 23.173], [8.384, 8.915, 23.171], [10.134, 10.065, 23.603], [4.87, 6.782, 17.773], [1.758, 9.404, 18.894], [6.619, 6.418, 19.979], [10.43, -0.093, 18.391], [6.407, 9.347, 16.441], [8.384, -0.114, 21.784], [5.525, 7.12, 15.873], [8.604, 8.627, 16.256], [10.133, 7.624, 23.541], [1.23, 7.551, 19.426], [3.179, 6.657, 19.866], [8.385, 3.669, 23.171], [5.151, 3.987, 18.136], [10.132, 4.818, 23.6], [3.033, 3.791, 19.54], [1.384, 3.667, 23.177], [3.233, 1.219, 19.767], [6.632, 2.378, 23.542], [10.602, 9.047, 16.719], [1.384, -0.116, 21.783], [1.386, 5.133, 21.784], [3.132, 2.377, 23.548], [10.136, 6.252, 22.071], [4.875, 7.663, 21.588], [1.861, 6.706, 14.783], [4.883, 5.136, 21.783], [2.859, 10.263, 16.423], [9.95, 8.8, 19.476], [5.745, 3.314, 15.974], [9.342, 4.952, 17.227], [5.202, 1.294, 17.522], [1.086, 5.31, 12.585], [2.057, 2.087, 15.685], [1.655, 5.017, 15.339], [7.125, 8.508, 12.579], [0.939, 7.396, 12.415], [10.59, 3.946, 18.67], [9.585, 6.785, 15.556], [3.077, 0.026, 18.314], [8.903, 9.721, 14.605], [9.898, 2.309, 12.149], [8.994, 3.023, 14.556], [1.866, 6.877, 17.584], [9.109, 7.335, 12.962], [10.712, 1.173, 14.678], [7.293, 7.39, 14.772], [4.059, 8.361, 15.346], [8.372, 4.944, 13.972]]}, "run_times": ["melt and quench of 2 cells with the learned potential PET-MAD, 64 runs (164 atoms): 2,831 to 5,038 s each on 4 vCPUs (AMD EPYC, Intel Xeon).", "r²SCAN relaxation, 128 runs (164 atoms): 103 to 878 s each on 16 vCPUs (AMD EPYC, Intel Xeon).", "HSE06 single point, 4 runs (164 atoms): 434 to 702 s each on 16 vCPUs (AMD EPYC, Intel Xeon)."]}